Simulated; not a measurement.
{"reaction": "AlCl2(dmp) → AlCl2 + dmp", "what": "Loss of dmp from dichloro(3-dimethylaminopropyl)aluminium as a radical, in the gas", "ligands": {"dmp": "3-dimethylaminopropyl"}, "about": "Each species is calculated as one uncharged molecule in vacuum, in its lowest form found, whatever its form in a real solid, liquid or vapour. Molecules are chosen to fill series, and some have never been made.", "series": ["Loss of dmp from MCl2(dmp) as a radical, in the gas", "Loss of X from AlCl2X as a radical, in the gas", "Loss of dmp from Al(dmp)Z2 as a radical, in the gas"], "method": {"program": "The DFT code, in Gaussian basis sets, with all electrons and scalar relativity (X2C).", "structures": "Shapes, conformers and spins were searched with the learned potential OrbMol-v2. The lowest few of each spin were then relaxed in PBE0-D3(BJ), which also gave the harmonic vibrations. That used x2c-TZVPPall on C and H, and the energies' basis on other atoms.", "energies": "Single points on those structures, each with a search for lower electronic states, in x2c-TZVPPall (quadruple zeta from K on) with added diffuse functions, and with no counterpoise correction. Open shells are unrestricted, and so is a singlet where that lowers it. Each species has the spin that is lowest in ωB97M-V, which is the main method. ωB97M(2) is a double hybrid.", "CCSD(T)": "On restricted Hartree–Fock orbitals, in x2c-TZVPPall, plus MP2's change on going to x2c-QZVPPall with added diffuse functions. Hf to Hg instead have cc-pwCVTZ-PP and cc-pwCVQZ-PP, with core potentials. The valence is correlated, with any shells just under it, and the rest is frozen. It isn't extrapolated to a complete basis.", "thermal_terms": "An ideal gas at 1 bar, of rigid rotors with PBE0-D3(BJ)'s unscaled harmonic vibrations. The entropy of modes under about 100 cm⁻¹ is damped by Grimme's formula. Only one conformer counts, so entropies and free energies of floppy molecules are rough. All the methods share these terms, and the spin–orbit shift.", "charges_and_bond_orders": "Intrinsic charges and spin populations come from the DFT code's own form of intrinsic atomic orbitals, and bond orders are Wiberg–Mayer indices in similar orbitals.", "spin_orbit_coupling": "Only degenerate radicals' first-order lowering is counted, from their PBE0 orbitals, or for a free atom from the DFT code's built-in PBE atom."}, "check_against_measurements": "This reaction counts as unchecked, as the check had too few cases like it. On 36 measured main-group bond enthalpies (nearly all to H, halogens or alkyls, and none of them to Ga or In), ωB97M-V is off by a mean of 10 kJ/mol (3.1%), and passes the marks that were set beforehand.", "check_of_the_search": "Of 139 random reactions that were searched again, with 2.5 times the effort and other random starts, 0 of 263 species and 2 of 32 saddles came out over 4 kJ/mol lower. The largest fall in a barrier was 41 kJ/mol (13%). The reaction enthalpies moved by a mean of 0.1 kJ/mol (0.04%). That leaves out 1 whose repeat hadn't ended.", "products_less_reactants": {"enthalpy_at_298_K_kJ_per_mol": {"ωB97M-V": 476.2, "PBE0-D3(BJ)": 449.9, "r²SCAN-D4": 434.9, "ωB97M(2)": 474.3, "CCSD(T)": 470.8}, "agreement": "The 5 values agree on its sign. They span 41 kJ/mol, or 9% of ωB97M-V's.", "its_parts_kJ_per_mol": {"ωB97M-V electronic energy": 492.4, "spin–orbit shift": 0.0, "PBE0-D3(BJ) zero-point energy": -20.6, "heating to 298 K": 4.4}, "PBE0-D3(BJ)_entropy_at_298_K_J_per_mol_K": 220, "ωB97M-V_Gibbs_energy_at_1_bar_kJ_per_mol": {"298 K": 410, "500 K": 365, "700 K": 321}, "D3(BJ)_dispersion's_part_of_PBE0's_value_kJ_per_mol": 23.2}, "the_broken_bond_in_PBE0-D3(BJ)": {"ligand": "dmp", "binds": "by 2 of its 2 possible donor atoms", "distances_Å": {"Al–C": 1.965, "Al–N": 2.034}, "sum_of_those_bonds'_orders": 1.14, "ligand's_intrinsic_charge_e": -0.13, "ligand's_Bader_charge_e": -0.71, "electronic_energy_to_part_the_unrelaxed_fragments_kJ_per_mol": 520, "their_relaxation_afterwards_kJ_per_mol": {"the rest": -3, "the ligand": -52}}, "ceilings_on_the_rate": {"method": "A rough ceiling, as no path was searched: the equilibrium constant, times the rate at which the two products would rejoin if every collision of hard spheres 5 Å across did so, and at most kT/h. A barrier to rejoining, a change of spin or the need to line up makes the real rate lower, perhaps by powers of ten. It's the forward rate alone, in the high-pressure limit, so a small molecule at a reactor's pressure can be far slower, and a surface far faster. The rates aren't checked against measurements, and an error of 10 kJ/mol changes one 8-fold at 300 °C. The methods share their entropies, whose error can be tenfold too, and isn't in the spread.", "200 °C": {"log10_of_the_rate_per_s": {"ωB97M-V": -31.2, "PBE0-D3(BJ)": -28.3, "r²SCAN-D4": -26.7, "ωB97M(2)": -31.0, "CCSD(T)": -30.7}, "spread_across_methods_in_powers_of_ten": 4.6, "in_ωB97M-V": {"set_by": "the products' parting", "ΔH_kJ_per_mol": 476, "log10_of_the_prefactor_of_exp(−ΔH/RT)_per_s": 21.3}}, "300 °C": {"log10_of_the_rate_per_s": {"ωB97M-V": -22.1, "PBE0-D3(BJ)": -19.7, "r²SCAN-D4": -18.4, "ωB97M(2)": -21.9, "CCSD(T)": -21.6}, "spread_across_methods_in_powers_of_ten": 3.8, "in_ωB97M-V": {"set_by": "the products' parting", "ΔH_kJ_per_mol": 475, "log10_of_the_prefactor_of_exp(−ΔH/RT)_per_s": 21.2}}, "400 °C": {"log10_of_the_rate_per_s": {"ωB97M-V": -15.7, "PBE0-D3(BJ)": -13.7, "r²SCAN-D4": -12.5, "ωB97M(2)": -15.5, "CCSD(T)": -15.3}, "spread_across_methods_in_powers_of_ten": 3.2, "in_ωB97M-V": {"set_by": "the products' parting", "ΔH_kJ_per_mol": 474, "log10_of_the_prefactor_of_exp(−ΔH/RT)_per_s": 21.1}}}, "species": [{"species": "AlCl2(dmp)", "name": "dichloro(3-dimethylaminopropyl)aluminium", "formula": "C5H12AlCl2N", "spin": "singlet", "starts_relaxed": {"by the learned potential": 24, "by DFT, until clearly higher": 1}, "in_PBE0-D3(BJ)": {"bonds_to_the_centre": [{"ligand": "Cl", "count": 2, "distances_Å": {"Al–Cl": 2.137}, "bond_order": 0.84, "relaxed_force_constant_N_per_m": 209, "ligand's_intrinsic_charge_e": -0.43}, {"ligand": "dmp", "count": 1, "binds": "by 2 of its 2 possible donor atoms", "distances_Å": {"Al–C": 1.965, "Al–N": 2.034}, "sum_of_those_bonds'_orders": 1.14, "ligand's_intrinsic_charge_e": -0.13}], "angles_degrees": {"C–Al–Cl": [115, 123], "C–Al–N": [91], "Cl–Al–Cl": [113], "Cl–Al–N": [104, 106]}, "centre's_charge_e": {"intrinsic": 0.97, "Bader": 2.39}, "dipole_moment_D": 6.04, "highest_filled_level_eV": -7.44, "orbital_gap_eV": 6.97, "zero_point_energy_kJ_per_mol": 454.2, "entropy_at_298_K_J_per_mol_K": 439, "strongest_harmonic_infrared_bands_[cm⁻¹,km/mol]": [[467, 53], [512, 77], [554, 50], [638, 88], [688, 52]], "atoms_Å": "Al 0.000 0.000 0.000; Cl 0.471 -1.459 1.489; Cl 0.005 1.989 0.761; C 0.579 -0.448 -1.824; C -0.693 -0.905 -2.555; C -1.742 -1.393 -1.564; N -1.937 -0.399 -0.477; C -2.592 0.812 -0.995; C -2.753 -0.964 0.603; H 1.075 0.360 -2.362; H 1.296 -1.271 -1.761; H -1.109 -0.086 -3.147; H -0.503 -1.714 -3.265; H -1.395 -2.311 -1.082; H -2.708 -1.603 -2.037; H -1.959 1.302 -1.731; H -3.549 0.549 -1.457; H -2.756 1.508 -0.176; H -3.755 -1.203 0.235; H -2.831 -0.238 1.412; H -2.275 -1.862 0.988"}}, {"species": "AlCl2", "name": "aluminium dichloride", "formula": "AlCl2", "spin": "doublet", "⟨S²⟩_in_ωB97M-V": 0.751, "starts_relaxed": {"by the learned potential": 8, "by DFT, until clearly higher": 3}, "in_PBE0-D3(BJ)": {"bonds_to_the_centre": [{"ligand": "Cl", "count": 2, "distances_Å": {"Al–Cl": 2.101}, "bond_order": 1.0, "relaxed_force_constant_N_per_m": 241, "ligand's_intrinsic_charge_e": -0.36}], "angles_degrees": {"Cl–Al–Cl": [119]}, "centre's_charge_e": {"intrinsic": 0.72, "Bader": 1.63}, "centre's_intrinsic_spin_population": 0.83, "dipole_moment_D": 1.49, "highest_filled_level_eV": -6.72, "orbital_gap_eV": 3.38, "zero_point_energy_kJ_per_mol": 7.0, "entropy_at_298_K_J_per_mol_K": 290, "strongest_harmonic_infrared_bands_[cm⁻¹,km/mol]": [[144, 7], [456, 46], [571, 169]], "atoms_Å": "Al 0.000 0.000 0.000; Cl 0.997 0.455 -1.792; Cl 0.917 -1.303 1.369"}}, {"species": "dmp", "name": "3-dimethylaminopropyl radical", "formula": "C5H12N", "smiles": "[CH2]CCN(C)C", "spin": "doublet", "⟨S²⟩_in_ωB97M-V": 0.753}], "run_times": ["search over shapes, conformers and spins, with the learned potential OrbMol-v2, 3 runs (3 to 21 atoms): 9 to 153 s each on 4 vCPUs (AMD EPYC).", "PBE0-D3(BJ) relaxations and vibrations, in the DFT code, 2 runs (18 to 21 atoms): 72 to 196 s each on 8 vCPUs (AMD EPYC).", "single points in four functionals, with PBE0's charges and bond orders, in the DFT code, 2 runs (18 to 21 atoms): 45 to 188 s each on 8 vCPUs (AMD EPYC).", "PBE0-D3(BJ) relaxations and vibrations, in the DFT code (3 atoms): 31 s on 4 vCPUs (AMD EPYC).", "single points in four functionals, with PBE0's charges and bond orders, in the DFT code (3 atoms): 10 s on 4 vCPUs (AMD EPYC).", "CCSD(T) in a triple-zeta basis, and MP2 in a quadruple-zeta one, in the DFT code (21 atoms): 402 s on 32 vCPUs (AMD EPYC).", "CCSD(T) in a triple-zeta basis, and MP2 in a quadruple-zeta one, in the DFT code (3 atoms): 8 s on 4 vCPUs (AMD EPYC).", "CCSD(T) in a triple-zeta basis, and MP2 in a quadruple-zeta one, in the DFT code (18 atoms): 506 s on 16 vCPUs (AMD EPYC).", "PBE0-D3(BJ) single points of the two unrelaxed fragments, in the DFT code (3 atoms): 9 s on 8 vCPUs (AMD EPYC)."]}